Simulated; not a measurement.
{"formula": "Sn2VBr6", "space_group": "P2_1/c", "property": "band gap", "method": {"name": "HSE06, without phonons or spin–orbit coupling, but for the values that name the coupling", "program": "dft", "known_error": "In our tests on 44 magnetic insulators of 3d metals, HSE06 missed the measured gap, mostly an edge of absorption, by 0.7 eV on average, and was usually too wide."}, "notes": ["The least direct gap is taken within one spin.", "HSE06's band edges were sought on its k-mesh, at points where the ground state's bands lie at or near their edges, and where its own levels pointed to a narrower gap. So a place that symmetry doesn't fix is usually taken from those bands, and is only rough.", "Excitations within a partly filled d shell can absorb light far below this gap.", "That is with the moments along c, and is only an estimate, since a magnet's band edges may be other states in the two methods.", "Coordinates of k are in the reciprocal axes of the conventional cell.", "The remaining notes are on the crystal's structure and ground state.", "r²SCAN+U+rVV10 can choose the wrong magnetic order, or give one to a crystal that really has none."], "caution": "The crystal's structure or ground state is in some doubt; see the notes after the results.", "values": {"band_gap_eV": 2.56, "gap_type": "between opposite spins", "valence_top_at": "zone-boundary point k = (0.5, 0, 0)", "conduction_bottom_at": "zone-boundary point k = (0.5, 0, 0)", "least_direct_gap_eV": 2.62, "least_direct_gap_at": "near k = (0.33, 0, 0)", "band_gap_with_spin_orbit_eV": 2.52, "sizes_of_the_largest_moments_within_atomic_spheres_μB": {"V": 2.57}}, "structure": {"cell": {"a": 6.884, "b": 7.871, "c": 11.989, "beta": 123.94}, "sites": [["Sn", "4e", 0.3313, 0.147, 0.798], ["V", "2a", 0, 0, 0], ["Br", "4e", 0.1507, 0.0247, 0.255], ["Br", "4e", 0.2293, 0.7075, 0.0583], ["Br", "4e", 0.3642, 0.1758, 0.0434]], "relaxed_in": "r²SCAN+U+rVV10 (U = 1 eV on V)", "starting_structure": "a calculated one from the Alexandria database"}, "ground_state": {"method": "r²SCAN+U+rVV10", "program": "dft", "energy_above_hull_meV_per_atom": 9, "band_gap_eV": 1.94, "band_gap_with_spin_orbit_eV": 1.91, "magnetic_order": "ferromagnetic", "kind_of_order_is_decided_in_this_method": false}, "notes_on_the_results": {"notes": ["The valence top is in the majority spin, and the conduction bottom in the other.", "The gap with spin–orbit coupling is HSE06's, less the 0.04 eV that the coupling takes from the gap in r²SCAN+U+rVV10 on this structure.", "The remaining notes are on the crystal's structure and ground state.", "The magnetic order is undecided, since the lowest states are too close to rank with confidence.", "The gap depends on the order: in r²SCAN+U+rVV10 and on the same k-points, another state, with opposed spins and no net moment, has a gap that is 0.05 eV wider."]}, "run_times": {"this_property": ["HSE06 single point with band energies (18 atoms, 18 k-points, bands at 8 k-points, spin-polarised): 78 s on 16 vCPUs (Intel Xeon)."]}}